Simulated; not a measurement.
{"series": "Ions by the loss of X from Mg(NEtMe)X, in the gas", "what_changes": "the ligand X", "about": "These values are gathered from the members' own records, and the series may have further members that aren't given here. A pair of members is compared in the methods that have both. The methods disagree on it if two put it in opposite orders, each by more than any stated margin, and it's otherwise too close to tell if one is within that margin. Signs are counted likewise. A percentage is null where the mean size is within the margin. Agreement between methods doesn't show that they're right.", "quantities": [{"quantity": "the threshold at 0 K of dissociative attachment, with the electron on what is lost, in eV", "methods_and_checks": ["A threshold is the least energy that an electron has to bring for the parts at rest, with no barrier or resonance calculated, and a negative one means that the step gives out energy. Single points in PySCF, in a triple-zeta basis with diffuse functions (quadruple zeta for CCSD(T)), on ωB97X-D3(BJ) structures, with a shared spin–orbit shift and, unless the value is vertical, zero-point energy. A member may never have been made. Each ion has the lowest form that any start reached. Other isomers weren't searched for, and may lie lower. Thresholds of attachment aren't checked against measurements."], "members": [{"member": "e⁻ + MgH(NEtMe) → Mg(NEtMe) + H⁻ (X = H)", "ωB97M-V": 2.35, "PBE0-D3(BJ)": 2.22, "r²SCAN-D4": 2.17, "B2GP-PLYP-D3(BJ)": 2.37, "CCSD(T)": 2.28}, {"member": "e⁻ + MgCl(NEtMe) → Mg(NEtMe) + Cl⁻ (X = Cl)", "ωB97M-V": 1.38, "PBE0-D3(BJ)": 1.23, "r²SCAN-D4": 1.25, "B2GP-PLYP-D3(BJ)": 1.3, "CCSD(T)": 1.37}, {"member": "e⁻ + Mg(NH2)(NEtMe) → Mg(NEtMe) + NH2⁻ (X = NH2, amido)", "ωB97M-V": 3.03, "PBE0-D3(BJ)": 2.86, "r²SCAN-D4": 2.82, "B2GP-PLYP-D3(BJ)": 2.91, "CCSD(T)": 2.93}, {"member": "e⁻ + Mg(NHMe)(NEtMe) → Mg(NEtMe) + NHMe⁻ (X = NHMe, methylamido)", "ωB97M-V": 2.87, "PBE0-D3(BJ)": 2.7, "r²SCAN-D4": 2.65, "B2GP-PLYP-D3(BJ)": 2.8, "CCSD(T)": 2.83}, {"member": "e⁻ + Mg(NEtMe)2 → Mg(NEtMe) + NEtMe⁻ (X = NEtMe, ethylmethylamido)", "ωB97M-V": 2.48, "PBE0-D3(BJ)": 2.29, "r²SCAN-D4": 2.21, "B2GP-PLYP-D3(BJ)": 2.4}, {"member": "e⁻ + Mg(NEtMe)(OH) → Mg(NEtMe) + OH⁻ (X = OH, hydroxo)", "ωB97M-V": 3.05, "PBE0-D3(BJ)": 2.87, "r²SCAN-D4": 2.89, "B2GP-PLYP-D3(BJ)": 2.93, "CCSD(T)": 3.01}], "agreement": {"margin": 0.05, "all methods": {"on_each_member's_sign": {"agree": 6, "disagree": 0}, "on_each_pair's_order": {"agree": 13, "disagree": 0, "too_close_to_tell": 2}}, "PBE0-D3(BJ) against ωB97M-V": {"on_each_member's_sign": {"agree": 6, "disagree": 0}, "on_each_pair's_order": {"agree": 14, "disagree": 0, "too_close_to_tell": 1}, "mean_difference": -0.165, "mean_absolute_difference_as_percent_of_the_mean_size": 6.5, "mean_absolute_difference_in_changes_between_members_as_percent_of_their_mean_size": 3.6}, "r²SCAN-D4 against ωB97M-V": {"on_each_member's_sign": {"agree": 6, "disagree": 0}, "on_each_pair's_order": {"agree": 13, "disagree": 0, "too_close_to_tell": 2}, "mean_difference": -0.195, "mean_absolute_difference_as_percent_of_the_mean_size": 7.7, "mean_absolute_difference_in_changes_between_members_as_percent_of_their_mean_size": 8.4}, "B2GP-PLYP-D3(BJ) against ωB97M-V": {"on_each_member's_sign": {"agree": 6, "disagree": 0}, "on_each_pair's_order": {"agree": 13, "disagree": 0, "too_close_to_tell": 2}, "mean_difference": -0.075, "mean_absolute_difference_as_percent_of_the_mean_size": 3.2, "mean_absolute_difference_in_changes_between_members_as_percent_of_their_mean_size": 7.9}, "CCSD(T) against ωB97M-V": {"on_each_member's_sign": {"agree": 5, "disagree": 0}, "on_each_pair's_order": {"agree": 9, "disagree": 0, "too_close_to_tell": 1}, "mean_difference": -0.052, "mean_absolute_difference_as_percent_of_the_mean_size": 2.1, "mean_absolute_difference_in_changes_between_members_as_percent_of_their_mean_size": 5.2}}}, {"quantity": "the threshold at 0 K of dissociative ionisation, in eV", "methods_and_checks": ["A threshold is the least energy that an electron has to bring for the parts at rest, with no barrier or resonance calculated, and a negative one means that the step gives out energy. Single points in PySCF, in a triple-zeta basis with diffuse functions (quadruple zeta for CCSD(T)), on ωB97X-D3(BJ) structures, with a shared spin–orbit shift and, unless the value is vertical, zero-point energy. A member may never have been made. Each ion has the lowest form that any start reached. Other isomers weren't searched for, and may lie lower. The check that follows covers only the members that are marked as within it. On 16 measured thresholds of dissociative ionisation (of halomethanes, three hydrides and three carbonyls), ωB97M-V is off by a mean of 0.25 eV (2.1%), which passes the limit of 3% that was set beforehand, as do its trends."], "members": [{"member": "e⁻ + MgH(NEtMe) → Mg(NEtMe)⁺ (rearranged) + H + 2 e⁻ (X = H)", "note": "Mg(NEtMe)⁺ has 1 new Mg–C contact at a bonding distance (2.33 Å). So this value isn't comparable with an intact ion's.", "ωB97M-V": 9.63, "PBE0-D3(BJ)": 9.5, "r²SCAN-D4": 9.53, "B2GP-PLYP-D3(BJ)": 9.53, "CCSD(T)": 9.6}, {"member": "e⁻ + MgCl(NEtMe) → Mg(NEtMe)⁺ (rearranged) + Cl + 2 e⁻ (X = Cl)", "note": "Mg(NEtMe)⁺ has 1 new Mg–C contact at a bonding distance (2.33 Å). So this value isn't comparable with an intact ion's.", "ωB97M-V": 11.49, "PBE0-D3(BJ)": 11.45, "r²SCAN-D4": 11.49, "B2GP-PLYP-D3(BJ)": 11.45, "CCSD(T)": 11.49}, {"member": "e⁻ + Mg(NH2)(NEtMe) → Mg(NEtMe)⁺ (rearranged) + NH2 + 2 e⁻ (X = NH2, amido)", "note": "Mg(NEtMe)⁺ has 1 new Mg–C contact at a bonding distance (2.33 Å). So this value isn't comparable with an intact ion's.", "ωB97M-V": 10.22, "PBE0-D3(BJ)": 10.09, "r²SCAN-D4": 10.03, "B2GP-PLYP-D3(BJ)": 10.2, "CCSD(T)": 10.25}, {"member": "e⁻ + Mg(NHMe)(NEtMe) → Mg(NEtMe)⁺ (rearranged) + NHMe + 2 e⁻ (X = NHMe, methylamido)", "note": "Mg(NEtMe)⁺ has 1 new Mg–C contact at a bonding distance (2.33 Å). So this value isn't comparable with an intact ion's.", "ωB97M-V": 9.78, "PBE0-D3(BJ)": 9.66, "r²SCAN-D4": 9.57, "B2GP-PLYP-D3(BJ)": 9.8, "CCSD(T)": 9.86}, {"member": "e⁻ + Mg(NEtMe)2 → Mg(NEtMe)⁺ (rearranged) + NEtMe + 2 e⁻ (X = NEtMe, ethylmethylamido)", "note": "Mg(NEtMe)⁺ has 1 new Mg–C contact at a bonding distance (2.33 Å). So this value isn't comparable with an intact ion's.", "ωB97M-V": 9.57, "PBE0-D3(BJ)": 9.48, "r²SCAN-D4": 9.39, "B2GP-PLYP-D3(BJ)": 9.61}, {"member": "e⁻ + Mg(NEtMe)(OH) → Mg(NEtMe)⁺ (rearranged) + OH + 2 e⁻ (X = OH, hydroxo)", "note": "Mg(NEtMe)⁺ has 1 new Mg–C contact at a bonding distance (2.33 Å). So this value isn't comparable with an intact ion's.", "ωB97M-V": 11.28, "PBE0-D3(BJ)": 11.14, "r²SCAN-D4": 11.18, "B2GP-PLYP-D3(BJ)": 11.31, "CCSD(T)": 11.38}], "agreement": {"margin": 0.05, "all methods": {"on_each_member's_sign": {"agree": 6, "disagree": 0}, "on_each_pair's_order": {"agree": 13, "disagree": 1, "too_close_to_tell": 1}}, "PBE0-D3(BJ) against ωB97M-V": {"on_each_member's_sign": {"agree": 6, "disagree": 0}, "on_each_pair's_order": {"agree": 14, "disagree": 0, "too_close_to_tell": 1}, "mean_difference": -0.108, "mean_absolute_difference_as_percent_of_the_mean_size": 1.0, "mean_absolute_difference_in_changes_between_members_as_percent_of_their_mean_size": 4.2}, "r²SCAN-D4 against ωB97M-V": {"on_each_member's_sign": {"agree": 6, "disagree": 0}, "on_each_pair's_order": {"agree": 14, "disagree": 0, "too_close_to_tell": 1}, "mean_difference": -0.13, "mean_absolute_difference_as_percent_of_the_mean_size": 1.3, "mean_absolute_difference_in_changes_between_members_as_percent_of_their_mean_size": 9.3}, "B2GP-PLYP-D3(BJ) against ωB97M-V": {"on_each_member's_sign": {"agree": 6, "disagree": 0}, "on_each_pair's_order": {"agree": 14, "disagree": 1}, "mean_difference": -0.0117, "mean_absolute_difference_as_percent_of_the_mean_size": 0.4, "mean_absolute_difference_in_changes_between_members_as_percent_of_their_mean_size": 6.3}, "CCSD(T) against ωB97M-V": {"on_each_member's_sign": {"agree": 5, "disagree": 0}, "on_each_pair's_order": {"agree": 10, "disagree": 0}, "mean_difference": 0.036, "mean_absolute_difference_as_percent_of_the_mean_size": 0.5, "mean_absolute_difference_in_changes_between_members_as_percent_of_their_mean_size": 6.5}}}, {"quantity": "the threshold at 0 K of dissociative attachment, with the electron on what remains, in eV", "methods_and_checks": ["A threshold is the least energy that an electron has to bring for the parts at rest, with no barrier or resonance calculated, and a negative one means that the step gives out energy. Single points in PySCF, in a triple-zeta basis with diffuse functions (quadruple zeta for CCSD(T)), on ωB97X-D3(BJ) structures, with a shared spin–orbit shift and, unless the value is vertical, zero-point energy. A member may never have been made. Each ion has the lowest form that any start reached. Other isomers weren't searched for, and may lie lower. Thresholds of attachment aren't checked against measurements."], "members": [{"member": "e⁻ + MgH(NEtMe) → Mg(NEtMe)⁻ + H (X = H)", "ωB97M-V": 1.94, "PBE0-D3(BJ)": 1.73, "r²SCAN-D4": 1.85, "B2GP-PLYP-D3(BJ)": 1.85, "CCSD(T)": 1.83}, {"member": "e⁻ + MgCl(NEtMe) → Mg(NEtMe)⁻ + Cl (X = Cl)", "ωB97M-V": 3.8, "PBE0-D3(BJ)": 3.68, "r²SCAN-D4": 3.82, "B2GP-PLYP-D3(BJ)": 3.78, "CCSD(T)": 3.72}, {"member": "e⁻ + Mg(NH2)(NEtMe) → Mg(NEtMe)⁻ + NH2 (X = NH2, amido)", "ωB97M-V": 2.52, "PBE0-D3(BJ)": 2.33, "r²SCAN-D4": 2.36, "B2GP-PLYP-D3(BJ)": 2.53, "CCSD(T)": 2.48}, {"member": "e⁻ + Mg(NHMe)(NEtMe) → Mg(NEtMe)⁻ + NHMe (X = NHMe, methylamido)", "ωB97M-V": 2.09, "PBE0-D3(BJ)": 1.89, "r²SCAN-D4": 1.9, "B2GP-PLYP-D3(BJ)": 2.13, "CCSD(T)": 2.09}, {"member": "e⁻ + Mg(NEtMe)2 → Mg(NEtMe)⁻ + NEtMe (X = NEtMe, ethylmethylamido)", "ωB97M-V": 1.87, "PBE0-D3(BJ)": 1.71, "r²SCAN-D4": 1.72, "B2GP-PLYP-D3(BJ)": 1.94}, {"member": "e⁻ + Mg(NEtMe)(OH) → Mg(NEtMe)⁻ + OH (X = OH, hydroxo)", "ωB97M-V": 3.58, "PBE0-D3(BJ)": 3.37, "r²SCAN-D4": 3.5, "B2GP-PLYP-D3(BJ)": 3.64, "CCSD(T)": 3.61}], "agreement": {"margin": 0.05, "all methods": {"on_each_member's_sign": {"agree": 6, "disagree": 0}, "on_each_pair's_order": {"agree": 13, "disagree": 1, "too_close_to_tell": 1}}, "PBE0-D3(BJ) against ωB97M-V": {"on_each_member's_sign": {"agree": 6, "disagree": 0}, "on_each_pair's_order": {"agree": 14, "disagree": 0, "too_close_to_tell": 1}, "mean_difference": -0.182, "mean_absolute_difference_as_percent_of_the_mean_size": 6.9, "mean_absolute_difference_in_changes_between_members_as_percent_of_their_mean_size": 4.1}, "r²SCAN-D4 against ωB97M-V": {"on_each_member's_sign": {"agree": 6, "disagree": 0}, "on_each_pair's_order": {"agree": 14, "disagree": 0, "too_close_to_tell": 1}, "mean_difference": -0.108, "mean_absolute_difference_as_percent_of_the_mean_size": 4.4, "mean_absolute_difference_in_changes_between_members_as_percent_of_their_mean_size": 9.0}, "B2GP-PLYP-D3(BJ) against ωB97M-V": {"on_each_member's_sign": {"agree": 6, "disagree": 0}, "on_each_pair's_order": {"agree": 14, "disagree": 1}, "mean_difference": 0.0117, "mean_absolute_difference_as_percent_of_the_mean_size": 1.8, "mean_absolute_difference_in_changes_between_members_as_percent_of_their_mean_size": 7.1}, "CCSD(T) against ωB97M-V": {"on_each_member's_sign": {"agree": 5, "disagree": 0}, "on_each_pair's_order": {"agree": 10, "disagree": 0}, "mean_difference": -0.04, "mean_absolute_difference_as_percent_of_the_mean_size": 1.9, "mean_absolute_difference_in_changes_between_members_as_percent_of_their_mean_size": 6.9}}}]}